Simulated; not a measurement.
{"formula": "LaRh6Ge3As", "space_group": "P-6m2", "property": "electric field gradients and quadrupole couplings", "method": {"name": "r²SCAN", "program": "dft", "known_error": "In our tests on 74 crystals, 83 quadrupole couplings of various elements lay typically 10% from the measured ones, and within 25% four times in five, though small ones can be far off."}, "notes": ["The gradients are for atoms at rest. Vzz is the tensor's principal value of largest size. A coupling is the size of eQVzz/h, for the isotope's tabulated quadrupole moment Q (Stone, IAEA, INDC(NDS)-0833, 2021). A site's number counts its element's sites in the structure's order."], "caution": "Some of these results are doubtful; see the notes after them.", "structure": {"cell": {"a": 7.175, "c": 3.894}, "sites": [["La", "1a", 0, 0, 0], ["Rh", "3j", 0.5319, 0.4681, 0], ["Rh", "3k", 0.2014, 0.7986, 0.5], ["Ge", "3k", 0.8012, 0.1988, 0.5], ["As", "1c", "1/3", "2/3", 0]], "relaxed_in": "r²SCAN", "starting_structure": "a calculated one from the Open Quantum Materials Database"}, "values": {"sites": {"La": {"Vzz_1e21_V_per_m2": -5.19, "asymmetry": 0.0, "isotope": "139La", "quadrupole_coupling_size_MHz": 25.9, "highest_NQR_line_MHz": 5.54}, "Rh1": {"Vzz_1e21_V_per_m2": 2.41, "asymmetry": 0.3}, "Rh2": {"Vzz_1e21_V_per_m2": -5.14, "asymmetry": 0.29}, "Ge": {"Vzz_1e21_V_per_m2": 8.09, "asymmetry": 0.4, "isotope": "73Ge", "quadrupole_coupling_size_MHz": 38.3, "highest_NQR_line_MHz": 6.3}, "As": {"Vzz_1e21_V_per_m2": 1.28, "asymmetry": 0.0, "Vzz_axis": "along c", "isotope": "75As", "quadrupole_coupling_size_MHz": 9.59, "highest_NQR_line_MHz": 4.8}}}, "ground_state": {"method": "r²SCAN", "program": "dft", "energy_above_hull_meV_per_atom": 8, "magnetic_order": "none"}, "notes_on_the_results": {"notes": ["At As, a coarser mesh of k-points changes the gradient by 5%.", "By Löwdin's projections, As's p orbital along the axis of Vzz holds 1.13 electrons, and the two across it 1.14 each on average. These counts move charge from anions to cations, so they compare only between sites with like neighbours, and to about 0.03 electron. In our tests an imbalance of under 0.2 electron followed the gradient poorly.", "At La, Rh1, Rh2 and Ge, a coarser mesh of k-points may change the gradient by up to a quarter, or by 0.04 × 10²¹ V/m² where it is small."]}, "run_times": {"this_property": ["r²SCAN single point with electric field gradients, 2 runs (11 atoms): 33 s (637 k-points) and 51 s (1,296 k-points) on 4 vCPUs (AMD EPYC).", "r²SCAN single point (11 atoms, 637 k-points): 41 s on 4 vCPUs (AMD EPYC).", "Together these used 8.3 vCPU-minutes."]}}